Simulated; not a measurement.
{"material": "amorphous SiO₂", "defect": "H in place of O", "method": "These results are calculated by density functional theory, in the hybrid HSE06 unless a key names another functional. The film is modelled by 6 periodic cells, with no surface, which were chosen from 12 for a low energy, a wide gap and few dangling bonds. First the learned potential PET-MAD-S 1.6 quenched them from the melt at about 80 K/ps, with springs to keep hot anions from pairing. r²SCAN then aged each by keeping whichever of over 100 local disturbances lowered it, and r²SCAN+rVV10 relaxed it to zero stress. Plain r²SCAN then relaxed its atoms once more. Each site is a random O atom of a cell. The film only relaxes about the defect, and isn't melted or annealed with it, so an impurity that was there during growth may be bonded otherwise. Our plane-wave PAW DFT code relaxed each charge at fixed volume and spin, first in r²SCAN (500 eV) from distorted starts and from the neighbouring charges' structures, and then in HSE06 (450 eV) from the best of those, at the k-point (¼, ¼, ¼), with Γ too for the band edges. Spin–orbit coupling and zero-point motion are left out. Charged cells have Kumagai and Oba's correction, and vertical levels that of Gake et al., both in our own code, with the film's dielectric constants from perturbation theory in r²SCAN, at Γ in one to three of its cells.", "known_error": "In our tests, mostly on vacancies, H and main-group guests in oxides and nitrides, a site's thermodynamic level in HSE06 moved by 0.05 eV in VASP at the same structures (root mean square), by 0.2 in a cell four times as large, and by 0.2 with 60% more starts, which moved a mean of six sites by 0.1. Most hardly moved, and a few by 1 eV or more. Those starts moved HSE06's vertical levels by 0.4 eV, and formation energies in both HSE06 and r²SCAN by 0.2, apart from two sites in Si₃N₄. Where we compared them, HSE06's gaps of such cells lay from about 1.5 eV under measured ones (SiO₂ and AlN) to about 1 over (Nb₂O₅), so whether a level near an edge is in a real film's gap isn't settled.", "check_against_measurements": "In HSE06, eleven vertical levels in amorphous oxides were 0.9 eV from measured absorption, photoemission and detrapping energies (root mean square), which misses our bar of 0.6, though an absorption also has the attraction that these leave out. The error in a change was 1.2 eV, against 2.1 for predicting none. HSE06's thermodynamic levels in two silicate glasses failed against redox potentials in melts: under 80% of pairs were in order, and changes were worse than predicting none. A melt compensates each charge and these cells don't, and the errors follow the defect's charge, by about 1 eV for each unit.", "warnings": ["Some of these results are doubtful; see the notes after them."], "definitions": "A level is the Fermi level at which two relaxed charges are equal in energy, whatever barrier lies between them. A vertical level keeps the atoms of its first charge, and has no attraction between electron and hole. Each method's edges are its own highest filled and lowest empty levels of the same cell with nothing added. They can be tail states, and they and the film's own traps can lie on the miscoordinated atoms that a fast quench leaves. U is the level at which a charge gains an electron less that at which it loses one. It is given only at sites where every carrier is on or beside the defect, so its mean needn't be the difference of the mean levels. A carrier counts as spread if under about half of it lies in a sphere of 15 atoms' volume. So small a cell can't hold a shallow, hydrogen-like state. A state with no unpaired electron is spin-restricted. Each method has its own state of each charge, which is the lowest that it found, except that one with a spread carrier has to be 0.7 eV lower to count, and one with a carrier trapped elsewhere 0.5 eV. Charges that weren't tried can be lower, as the film itself can trap further carriers. A bond is any contact within 0.45 Å of the covalent radii's sum that no third atom bridges at over 80°. Formation energies have the Fermi level at the method's own valence edge, and exchange atoms with H₂ molecules and O₂ molecules. They leave out what the glass itself gained, where undoing the defect shows a gain. An atom's spin or share is that in its Voronoi cell.", "charges_tried": ["+1", "0", "−1"], "site": "2 of 6", "place_angstrom": [4.88, 9.89, 8.46], "bonds_of_the_O_that_was_there_in_r2scan": "Si at 1.63, Si at 1.63 Å", "the_host_cells_atoms_by_number_of_bonds_in_r2scan": {"O": {"2": 72}, "Si": {"4": 36}}, "structure_before_relaxing_made_from_the_r2scan_host": {"lattice_angstrom": [[11.727, 0.015, -0.007], [0.015, 11.403, 0.171], [-0.007, 0.171, 11.573]], "positions_angstrom": {"O1": [3.82, 2.45, 1.67], "O2": [4.86, 1.62, 11.24], "O3": [5.85, 9.45, 1.54], "O4": [7.17, 10.68, 3.38], "O5": [0.85, 3.22, 7.81], "O6": [8.36, 8.76, 2.03], "O7": [6.43, 3.31, 5.99], "O8": [9.11, 4.17, 11.43], "O9": [11.18, 3.27, 10.03], "O10": [3.22, 9.47, 1.35], "O11": [8.32, 3.77, 4.19], "O12": [1.16, 5.36, 11.24], "O13": [7.91, 1.78, 7.53], "O14": [8.79, 6.46, 0.84], "O15": [11.63, 5.28, 2.88], "O16": [5.78, 6.83, 11.23], "O17": [3.09, 5.37, 9.44], "O18": [7.32, 2.04, 10.7], "O19": [3.64, 5.29, 0.4], "O20": [8.17, 5.28, 6.36], "O21": [9.35, 11.15, 6.89], "O22": [2.46, 0.52, 0.26], "O23": [4.16, 6.84, 4.23], "O24": [1.59, 3.27, 2.78], "O25": [9.71, 1.6, 11.51], "O26": [4.35, 0.02, 2.32], "O27": [10.11, 4.2, 7.78], "O28": [1.82, 3.36, 5.32], "O29": [9.74, 2.1, 5.67], "O30": [3.39, 2.97, 7.4], "O31": [10.5, 1.63, 8.13], "O32": [2.71, 7.66, 7.98], "O33": [7.91, 6.12, 9.99], "O34": [2.26, 5.29, 6.94], "O35": [10.15, 9.5, 11.03], "O36": [11.37, 3.28, 1.02], "O37": [10.45, 6.17, 10.46], "O38": [9.48, 6.71, 3.33], "O39": [6.07, 1.78, 3.05], "O40": [0.41, 8.67, 6.94], "O41": [2.91, 10.07, 10.35], "O42": [8.49, 11.21, 10.05], "O43": [2.39, 10.21, 7.74], "O44": [5.48, 5.63, 2.1], "O45": [10.49, 5.0, 5.21], "O46": [3.56, 0.79, 8.89], "O47": [9.61, 8.83, 5.98], "O48": [8.69, 1.38, 3.32], "O49": [3.83, 4.37, 3.79], "O50": [10.86, 8.05, 1.54], "O51": [5.88, 4.16, 11.47], "O52": [2.65, 8.63, 5.55], "O53": [0.72, 6.24, 8.84], "O54": [0.58, 7.9, 10.9], "O55": [0.8, 9.96, 0.5], "O56": [7.2, 9.56, 7.13], "O57": [11.51, 7.32, 4.8], "O58": [6.25, 5.4, 4.52], "O59": [7.83, 11.16, 0.94], "O60": [7.63, 8.71, 10.56], "O61": [7.03, 0.81, 5.27], "O62": [10.34, 6.71, 7.13], "O63": [10.8, 2.86, 3.47], "O64": [5.33, 1.24, 7.14], "O65": [3.54, 1.84, 4.09], "O66": [5.32, 2.93, 9.14], "O67": [4.46, 9.29, 3.81], "O68": [5.12, 8.33, 6.26], "O69": [9.31, 9.15, 8.58], "O70": [6.15, 7.63, 8.66], "O71": [2.7, 3.19, 10.94], "Si72": [8.33, 0.85, 11.11], "Si73": [0.28, 6.41, 10.38], "Si74": [0.06, 3.68, 2.53], "Si75": [5.88, 2.74, 10.65], "Si76": [4.47, 9.85, 2.3], "Si77": [10.8, 6.07, 4.03], "Si78": [5.82, 8.86, 7.63], "Si79": [11.47, 8.79, 0.22], "Si80": [9.37, 1.3, 7.03], "Si81": [6.67, 1.8, 6.49], "Si82": [3.46, 10.57, 8.91], "Si83": [10.33, 3.1, 11.4], "Si84": [8.88, 9.63, 10.06], "Si85": [6.84, 7.34, 10.1], "Si86": [11.11, 3.1, 8.43], "Si87": [3.4, 1.83, 0.23], "Si88": [8.82, 9.66, 7.13], "Si89": [2.02, 8.8, 7.04], "Si90": [7.33, 9.98, 1.93], "Si91": [4.92, 5.55, 3.63], "Si92": [2.36, 10.31, 0.25], "Si93": [4.12, 8.26, 4.99], "Si94": [10.93, 7.91, 6.2], "Si95": [4.49, 1.52, 2.82], "Si96": [7.23, 0.81, 3.68], "Si97": [7.3, 4.45, 5.26], "Si98": [9.41, 2.56, 4.17], "Si99": [9.04, 5.75, 11.09], "Si100": [2.69, 3.24, 3.97], "Si101": [2.24, 6.15, 8.3], "Si102": [2.64, 4.81, 10.9], "Si103": [4.38, 2.0, 8.19], "Si104": [9.36, 7.51, 1.93], "Si105": [5.25, 5.38, 0.51], "Si106": [9.77, 5.28, 6.65], "Si107": [2.07, 3.68, 6.87], "H108": [4.88, 9.89, 8.46]}}, "gap_in_hse06_ev": 7.51, "gap_in_r2scan_ev": 6.36, "levels": [{"charges": "+1/0", "above_valence_edge_in_hse06_ev": 3.9, "below_conduction_edge_in_hse06_ev": 3.61, "above_valence_edge_in_r2scan_ev": 2.93, "notes_on_hse06": ["Here the spin changes on the atoms beside the H, and hardly on the H itself."]}, {"charges": "0/−1", "above_valence_edge_in_hse06_ev": 5.75, "below_conduction_edge_in_hse06_ev": 1.76, "above_valence_edge_in_r2scan_ev": 4.92, "notes_on_hse06": ["Here the spin changes on the atoms beside the H, and hardly on the H itself."]}], "vertical_levels": [{"from_charge": "0", "to_charge": "+1", "above_valence_edge_in_hse06_ev": 1.7, "below_conduction_edge_in_hse06_ev": 5.82}, {"from_charge": "0", "to_charge": "−1", "above_valence_edge_in_hse06_ev": 7.24, "below_conduction_edge_in_hse06_ev": 0.27}, {"from_charge": "−1", "to_charge": "0", "above_valence_edge_in_hse06_ev": 4.23, "below_conduction_edge_in_hse06_ev": 3.28}], "u_by_charge_in_hse06_ev": {"0": 1.86}, "states_in_hse06": [{"charge": "+1", "unpaired_electrons": 0, "lowest_of_the_charges_tried_at_fermi_levels": "below 3.90 eV", "formation_energy_in_hse06_ev": 1.98, "formation_energy_in_r2scan_ev": 3.05, "correction_included_in_hse06_ev": 0.34, "bonds_of_the_added_H": "Si at 1.48 Å", "other_minima": [{"uncorrected_energy_over_this_in_hse06_ev": 0.26, "unpaired_electrons": 0}], "unpaired_electrons_tried_in_either_method": [0], "starts": {"HSE06": 2, "r²SCAN": 10}, "largest_force_ev_per_angstrom": 0.043, "relaxed_positions_of_atoms_that_moved_over_0.15_angstrom": {"O3": [5.77, 9.75, 1.32], "O6": [8.04, 8.62, 2.08], "O15": [11.48, 5.21, 2.74], "O22": [2.34, 0.62, 0.37], "O23": [4.02, 6.66, 4.15], "O26": [4.11, -0.08, 2.58], "O28": [1.85, 3.59, 5.36], "O30": [3.41, 3.2, 7.45], "O32": [3.07, 7.67, 7.93], "O33": [8.07, 6.06, 9.98], "O34": [2.04, 5.43, 7.1], "O36": [11.47, 3.15, 0.97], "O39": [5.92, 1.69, 3.12], "O40": [0.78, 8.46, 6.84], "O41": [2.38, 10.29, 10.35], "O43": [2.56, 10.24, 7.71], "O46": [3.33, 0.99, 8.91], "O47": [10.13, 8.96, 5.91], "O48": [8.55, 1.37, 3.37], "O49": [3.91, 4.24, 3.69], "O50": [10.64, 8.28, 1.78], "O52": [3.01, 8.77, 5.54], "O53": [0.92, 6.74, 9.09], "O54": [0.59, 7.93, 11.4], "O55": [0.59, 10.13, 0.76], "O56": [7.65, 9.04, 6.76], "O57": [11.67, 7.17, 4.67], "O59": [8.0, 11.09, 0.98], "O60": [7.66, 8.67, 10.34], "O61": [6.88, 0.75, 5.34], "O62": [10.46, 6.71, 7.01], "O65": [3.4, 1.82, 4.21], "O67": [4.65, 8.99, 3.51], "O68": [5.41, 7.98, 5.96], "O69": [9.5, 9.23, 8.54], "O70": [6.32, 7.39, 8.49], "Si73": [0.39, 6.57, 10.59], "Si78": [6.47, 8.08, 7.09], "Si79": [11.36, 8.88, 0.47], "Si82": [3.26, 10.77, 9.08], "Si85": [6.97, 7.23, 10.05], "Si88": [9.18, 9.61, 7.01], "Si89": [2.34, 8.81, 7.01], "Si92": [2.12, 10.44, 0.34], "Si93": [4.24, 8.11, 4.77], "Si94": [11.25, 7.81, 6.1], "Si95": [4.34, 1.45, 2.95], "Si101": [2.32, 6.31, 8.41], "Si103": [4.28, 2.12, 8.24], "Si104": [9.22, 7.53, 2.03], "H108": [4.62, 10.2, 9.17]}}, {"charge": "0", "unpaired_electrons": 1, "carriers": "on or beside the defect", "lowest_of_the_charges_tried_at_fermi_levels": "above 3.90 eV and below 5.75 eV", "formation_energy_in_hse06_ev": 5.88, "formation_energy_in_r2scan_ev": 5.98, "bonds_of_the_added_H": "Si at 1.47 Å", "atoms_with_most_spin": [{"atom": "Si82", "spin": 0.63, "from_the_added_atom_angstrom": 2.7, "bonds": "O at 1.63, O at 1.64, O at 1.64 Å"}], "unpaired_electrons_tried_in_either_method": [1], "starts": {"HSE06": 1, "r²SCAN": 18}, "largest_force_ev_per_angstrom": 0.027, "relaxed_positions_of_atoms_that_moved_over_0.15_angstrom": {"O3": [5.74, 9.75, 1.32], "O6": [8.03, 8.63, 2.07], "O10": [3.12, 9.58, 1.23], "O15": [11.47, 5.22, 2.75], "O22": [2.3, 0.68, 0.42], "O23": [4.05, 6.71, 4.15], "O26": [4.11, -0.03, 2.55], "O28": [1.83, 3.59, 5.35], "O30": [3.43, 3.23, 7.41], "O32": [3.01, 7.69, 7.94], "O34": [2.01, 5.43, 7.1], "O37": [10.54, 6.27, 10.54], "O39": [5.94, 1.7, 3.14], "O40": [0.75, 8.48, 6.83], "O41": [2.25, 10.38, 10.36], "O46": [3.27, 1.05, 8.89], "O47": [10.06, 8.94, 5.91], "O48": [8.56, 1.34, 3.4], "O50": [10.61, 8.26, 1.76], "O52": [2.99, 8.78, 5.54], "O53": [0.88, 6.74, 9.09], "O54": [0.58, 7.99, 11.38], "O55": [0.56, 10.16, 0.83], "O56": [7.58, 9.15, 6.82], "O57": [11.63, 7.2, 4.67], "O59": [7.98, 11.11, 0.98], "O60": [7.68, 8.67, 10.38], "O61": [6.87, 0.72, 5.35], "O62": [10.46, 6.7, 7.02], "O64": [5.22, 1.31, 7.23], "O65": [3.41, 1.86, 4.21], "O67": [4.6, 9.04, 3.53], "O68": [5.45, 8.02, 5.94], "O69": [9.51, 9.26, 8.54], "O70": [6.3, 7.48, 8.5], "Si73": [0.36, 6.61, 10.6], "Si78": [6.14, 8.59, 7.29], "Si79": [11.34, 8.92, 0.47], "Si82": [3.19, 10.81, 9.1], "Si85": [6.93, 7.27, 9.98], "Si88": [9.1, 9.62, 7.01], "Si89": [2.31, 8.83, 7.0], "Si92": [2.08, 10.49, 0.37], "Si93": [4.29, 8.15, 4.82], "Si94": [11.2, 7.83, 6.1], "Si95": [4.35, 1.48, 2.95], "Si96": [7.1, 0.75, 3.76], "Si101": [2.28, 6.33, 8.41], "Si103": [4.27, 2.14, 8.23], "Si104": [9.19, 7.52, 2.02], "Si107": [2.03, 3.83, 6.92], "H108": [5.34, 9.7, 7.83]}}, {"charge": "−1", "unpaired_electrons": 0, "carriers": "on or beside the defect", "lowest_of_the_charges_tried_at_fermi_levels": "above 5.75 eV", "formation_energy_in_hse06_ev": 11.63, "formation_energy_in_r2scan_ev": 10.9, "correction_included_in_hse06_ev": 0.47, "bonds_of_the_added_H": "Si at 1.46 Å", "unpaired_electrons_tried_in_either_method": [0, 2], "starts": {"HSE06": 1, "r²SCAN": 16}, "largest_force_ev_per_angstrom": 0.043, "relaxed_positions_of_atoms_that_moved_over_0.15_angstrom": {"O1": [3.71, 2.4, 1.79], "O2": [4.78, 1.62, 11.37], "O3": [5.71, 9.84, 1.3], "O5": [0.75, 2.99, 7.67], "O6": [7.92, 8.58, 2.07], "O8": [9.26, 4.22, 11.44], "O10": [3.08, 9.57, 1.24], "O13": [7.74, 1.7, 7.55], "O15": [11.42, 5.21, 2.74], "O16": [5.9, 6.77, 11.1], "O18": [7.26, 1.93, 10.8], "O21": [9.22, 11.17, 6.78], "O22": [2.29, 0.65, 0.43], "O23": [4.05, 6.69, 4.13], "O24": [1.51, 3.32, 2.91], "O26": [4.05, -0.06, 2.63], "O28": [1.91, 3.68, 5.39], "O29": [9.58, 2.16, 5.7], "O30": [3.35, 3.24, 7.55], "O31": [10.3, 1.64, 8.14], "O32": [3.13, 7.56, 7.82], "O33": [8.08, 6.09, 9.96], "O34": [1.79, 5.37, 7.27], "O36": [11.45, 3.14, 0.99], "O37": [10.6, 6.25, 10.48], "O39": [5.91, 1.69, 3.08], "O40": [0.87, 8.38, 6.81], "O41": [2.16, 10.35, 10.35], "O43": [2.59, 10.18, 7.8], "O46": [3.25, 0.97, 8.95], "O47": [10.23, 9.03, 5.94], "O48": [8.53, 1.36, 3.4], "O49": [3.91, 4.28, 3.65], "O50": [10.52, 8.41, 1.87], "O52": [3.06, 8.81, 5.52], "O53": [1.02, 6.95, 9.23], "O54": [0.54, 7.91, 11.63], "O55": [0.54, 10.17, 0.88], "O56": [7.73, 8.94, 6.71], "O57": [11.64, 7.18, 4.64], "O59": [8.02, 11.08, 0.99], "O60": [7.7, 8.67, 10.36], "O61": [6.81, 0.75, 5.32], "O62": [10.46, 6.73, 6.99], "O64": [5.11, 1.36, 7.14], "O65": [3.41, 1.88, 4.23], "O67": [4.65, 8.99, 3.46], "O68": [5.52, 7.98, 5.87], "O69": [9.55, 9.27, 8.54], "O70": [6.35, 7.44, 8.45], "Si73": [0.41, 6.64, 10.67], "Si76": [4.35, 9.89, 2.18], "Si78": [6.24, 8.54, 7.22], "Si79": [11.31, 8.94, 0.56], "Si80": [9.21, 1.29, 7.01], "Si81": [6.49, 1.8, 6.51], "Si82": [3.46, 10.63, 9.25], "Si85": [6.95, 7.27, 9.95], "Si88": [9.16, 9.59, 7.0], "Si89": [2.42, 8.81, 7.01], "Si92": [2.05, 10.47, 0.33], "Si93": [4.33, 8.14, 4.79], "Si94": [11.29, 7.83, 6.1], "Si95": [4.31, 1.46, 2.95], "Si96": [7.07, 0.76, 3.74], "Si99": [9.2, 5.8, 11.09], "Si101": [2.3, 6.34, 8.44], "Si103": [4.19, 2.07, 8.28], "Si104": [9.15, 7.55, 2.05], "Si107": [1.97, 3.79, 6.98], "H108": [5.54, 9.71, 7.72]}}], "notes_on_the_results": {"warnings": ["HSE06 often shares a hole between two O in silica, as at five of our six sites of Al there, where spin resonance finds it on one."]}}